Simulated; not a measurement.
{"formula": "MnCl2F", "space_group": "C2/m", "property": "magnetocrystalline anisotropy and orbital moments", "method": {"name": "r²SCAN with spin–orbit coupling, by second variation with a local stand-in for r²SCAN's exchange–correlation kernel in the spins' response", "program": "dft", "known_error": "On insulators with first-row d³ or high-spin d⁵ ions in our tests, it missed the measured anisotropy by up to 0.35 meV per magnetic atom."}, "notes": ["These values belong to the calculated collinear order, which may well not be the real one, and another order would have others.", "The finest k-mesh has 1,200 points, with 180 empty bands and a smearing of 0.1 eV.", "In the calculated order, spins are opposed in all of the Mn–Mn pairs at 3.49 Å and in none at 3.87 Å. The real crystal's pattern can be another.", "The remaining notes are on the crystal's structure and ground state.", "In our tests on five chlorides and bromides, the gap in r²SCAN with a U was up to 1.5 eV too narrow. We have tested no fluoride, whose gap may be several eV too narrow.", "r²SCAN+U can choose the wrong magnetic order, or give one to a crystal that really has none.", "With a U, an order of the d orbitals can distort a crystal far more than it really does."], "caution": "Some of these results are doubtful; see the notes after them.", "structure": {"cell": {"a": 12.397, "b": 3.868, "c": 3.489, "beta": 101.09}, "sites": [["Mn", "2a", 0, 0, 0], ["Cl", "4i", 0.136, 0, 0.6451], ["F", "2b", 0, 0.5, 0]], "relaxed_in": "r²SCAN+U (U = 1.7 eV on Mn)", "starting_structure": "a calculated one from the Open Quantum Materials Database"}, "values": {"anisotropy_constant_MJ_per_m3": null}, "ground_state": {"method": "r²SCAN+U", "program": "dft", "energy_above_hull_meV_per_atom": 18, "magnetic_order": "antiferromagnetic"}, "notes_on_the_results": {"notes": ["None of the figures below is given as a value, since r²SCAN loses the gap that the crystal has in its ground state.", "Spin–orbit coupling is added to the collinear state by second variation. In r²SCAN the spin moments within atomic spheres are Mn ±3.37, Cl ±0.05, F ±0.05 μB. This calculation leaves out the U, so its moments and gap differ from the ground state's.", "The easiest direction comes out as [0.26 0 1]. Spins along b cost 0.174 meV per magnetic atom more, and along [−0.32 0 1], the hardest, 0.451. The barrier between the first two is K = 0.339 MJ/m³, to within about 0.004 from the k-points and their smearing.", "Orbital moments within atomic spheres, in second variation, with the spins along [0.26 0 1] and then along b, and positive where parallel to the atom's spin: Mn −0.013 and −0.002 μB.", "The remaining notes are on the crystal's structure and ground state.", "The crystal's relaxation began in space group I-42d with 8 atoms in the primitive cell, and didn't keep that symmetry.", "The pattern of the opposed spins is in doubt, since the order that was lowest in rougher runs seems to lack a change of structure by which the ground state gained."]}, "run_times": {"this_property": ["r²SCAN single point with force-theorem magnetic anisotropy, 3 runs (16 atoms, spin-polarised): from 3.4 min (60 k-points) to 12 min (150 k-points, 1,200-point k-mesh for the non-self-consistent bands) on 16 vCPUs, summing to 24 min.", "pymatgen, Ewald sums of magnetic dipoles: 1 s on 4 vCPUs (AMD EPYC).", "Together these used 6.5 vCPU-hours."]}}